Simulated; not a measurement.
{"formula": "Ti6O", "space_group": "P-31c", "property": "orbital make-up of the electronic states", "method": {"name": "r²SCAN, with Löwdin's projections of the states", "program": "our DFT code", "known_error": "In our tests on 61 crystals, our DFT code and VASP agreed within 0.05 eV on a centre and 1 point on a share nine times in ten, but another choice of orbitals often changes a share by 10 to 60% of itself, and typically moves a centre by 0.1 eV, or by 0.3 for an early metal's d and 0.7 for a metal's p."}, "notes": ["Our DFT code projects the states on free atoms' orbitals, made orthogonal by Löwdin's method, and our own script averages over energy, so counts and shares are approximate.", "A shell's centre is the mean energy of the middle 80% of its filled states, over all its element's atoms, and its marks are the means around their 10% and 90% points. Its count includes its share of the bonds, so a formally empty shell has one too.", "What a shell has below the lowest energy that is counted, as in the 2s bands of N, O and F, is left out, so its count can be short.", "Energies are from the Fermi level, and states are counted down to −12 eV. A shell may have gaps between its marks, so its centre is a mean and needn't be a level. Weight in a distant band can pull a mark far out, and the centre too.", "Densities of states are of both spins, and are converged to about 5%, except beside narrow peaks and in dips. Those at the Fermi level are averaged over about 0.1 eV, so beside a steep edge they take in its tail.", "The rest of the states lies in shells that aren't named, such as most elements' outer s, or in no orbital, as between the atoms. Most metals' empty p shells aren't projected on, so their neighbours' counts and shares take in part of that weight."], "values": {"filled_shells": {"Ti 3d": {"electrons_per_atom": 2.9, "centre_eV": -1.39, "lower_mark_eV": -3.5, "upper_mark_eV": -0.4}, "O 2p": {"electrons_per_atom": 4.9, "centre_eV": -7.52, "lower_mark_eV": -7.6, "upper_mark_eV": -6.2}}, "states_at_the_fermi_level_per_eV_per_atom": 0.53, "mean_states_per_eV_per_atom_in_ranges_from_the_fermi_level": {"−1.5 to 0 eV": 1.06, "−0.3 to 0 eV": 0.62, "0 to 0.3 eV": 0.73, "0 to 1.5 eV": 1.3}, "shares_at_the_fermi_level_percent": {"Ti 3d": 93, "the rest": 6}, "states_at_the_fermi_level_per_eV_per_atom_of_its_element": {"Ti 3d": 0.58, "O 2p": 0.008}}, "structure": {"cell": {"a": 5.103, "c": 9.444}, "sites": [["Ti", "12i", -0.005, 0.3317, 0.619], ["O", "2c", "1/3", "2/3", 0.25]], "relaxed_in": "r²SCAN", "starting_structure": "a measured one from the Crystallography Open Database"}, "ground_state": {"method": "r²SCAN", "program": "our DFT code", "energy_above_hull_meV_per_atom": 0, "magnetic_order": "none"}, "notes_on_the_results": {"notes": ["Within 1.5 eV of the Fermi level the density of states, per eV and atom and averaged over about 0.1 eV, is highest (2.00) at +0.90 eV. Within 1.5 eV of the Fermi level it is lowest (0.50) at +0.05 eV."]}, "run_times": {"this_property": ["Our DFT code, r²SCAN single point with density of states (14 atoms, 256 k-points, 1,575-point k-mesh for the density of states): 35 s on 16 vCPUs (AMD EPYC)."]}}